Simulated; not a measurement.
{"formula": "Sr2NiIrO6", "space_group": "P1", "property": "band gap and magnetic moments under pressure", "method": {"name": "r²SCAN+U (U = 2.4 eV on Ni), from cells of slightly less and more volume with the shape and atoms relaxed, at 0 K", "program": "dft", "known_error": "In our tests of r²SCAN on nine mostly stiff crystals without moments, the gap's dE/d ln V was on average 1.0 eV from the measured one and its dE/dP 7 meV per GPa, though a soft crystal's error per GPa can be many times that, and those tests say nothing of a magnet's slopes."}, "notes": ["The slopes leave out spin–orbit coupling, which can change them.", "The remaining notes are on the crystal's structure and ground state.", "The crystal's structure is within 0.1 Å of space group C2/m.", "With spin–orbit coupling a gap in r²SCAN+U is usually too narrow, so it needn't be nearer the real one than the gap without.", "The magnetic orders were compared without spin–orbit coupling, which is strong on Ir, and can change which is lowest.", "r²SCAN+U can choose the wrong magnetic order, or give one to a crystal that really has none."], "caution": "Some of these results are doubtful; see the notes after them.", "values": {"gap_slope_with_pressure_meV_per_GPa": -2.7, "gap_slope_with_log_volume_eV": 0.41, "least_direct_gap_slope_with_log_volume_eV": 0.43, "log_moment_slope_with_log_volume": 0.2, "hydrostatic_bulk_modulus_GPa": 151}, "structure": {"cell": {"a": 5.537, "b": 5.543, "c": 5.561, "alpha": 60.83, "beta": 60.2, "gamma": 60.16}, "sites": [["Sr", "1a", 0, 0, 0], ["Sr", "1a", 0.5004, 0.4941, 0.5048], ["Ni", "1a", 0.2497, 0.2453, 0.2543], ["Ir", "1a", 0.7504, 0.746, 0.7533], ["O", "1a", 0.0224, 0.4798, 0.9661], ["O", "1a", 0.471, 0.0178, 0.547], ["O", "1a", 0.5072, 0.9354, 0.05], ["O", "1a", 0.5417, 0.4705, 0.9613], ["O", "1a", 0.9647, 0.0182, 0.5382], ["O", "1a", 0.9933, 0.5645, 0.4502]], "relaxed_in": "r²SCAN+U (U = 2.4 eV on Ni)", "starting_structure": "a calculated one from the Materials Project"}, "ground_state": {"method": "r²SCAN+U", "program": "dft", "energy_above_hull_meV_per_atom": 0, "band_gap_eV": 0.83, "band_gap_with_spin_orbit_eV": 0.64, "magnetic_order": "antiferromagnetic"}, "notes_on_the_results": {"notes": ["With 2% less and more volume (steps of 0.02 in ln V), and the shape and atoms relaxed, in the same magnetic order, the pressure changes by +3.16 and −2.87 GPa, which is a bulk modulus of 151 GPa. Each 1% of volume changes a by 0.36%, b by 0.33% and c by 0.33%, and the angles too.", "The r²SCAN+U gap changes by −8 meV when squeezed and by +8 meV when stretched, so dE/d ln V is 0.41 eV and dE/dP is −2.7 meV per GPa.", "The least direct gap changes by −9 meV when squeezed and by +9 meV when stretched, so its dE/d ln V is 0.43 eV and its dE/dP is −2.9 meV per GPa.", "The integral of the spin density's size, which is 0.47 μB per atom, changes by −0.42% when squeezed and by +0.39% when stretched, so d ln m/d ln V is 0.20.", "A slope of under 1 eV in the volume is within the method's error, so even its sign is unsure.", "The remaining notes are on the crystal's structure and ground state.", "The crystal's relaxation began in space group I4/m with 10 atoms in the primitive cell, and didn't keep that symmetry.", "The crystal has moments on Ir, which has no U, and in our tests on such compounds the gap in r²SCAN+U was typically a third of HSE06's."]}, "run_times": {"this_property": ["r²SCAN+U relaxation in a fixed cell, 11 runs (20 atoms, 168 k-points, spin-polarised): from 1.7 min (4 steps) to 3.7 min (7 steps) on 16 vCPUs (AMD EPYC), summing to 28 min.", "r²SCAN+U single point with band energies, 3 runs (20 atoms, 168 k-points, spin-polarised): from 42 s (bands at 52 k-points) to 75 s (bands at 94 k-points) on 16 vCPUs (AMD EPYC), summing to 2.9 min.", "Together these used 8.1 vCPU-hours."]}}